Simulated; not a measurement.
{"formula": "NaPtRhO4", "space_group": "Imma", "property": "Bader charges", "method": {"name": "r²SCAN, with Bader's analysis of the density", "program": "our DFT code", "known_error": "In our tests on over 100 crystals, our DFT code's and VASP's mean charges of an element differed by 0.01 e in the median, and by about 0.3 e at most, in perchlorates, where our DFT code's match a calculation with all the electrons."}, "notes": ["A Bader charge is not an oxidation state: in a salt it's usually smaller, and in an alloy it also counts how the atoms share the space.", "Our own script averages the atoms' charges, and gives any maximum of the density on a bond between two like atoms of a non-metal or metalloid to those atoms.", "The values leave out spin–orbit coupling.", "The remaining notes are on the crystal's structure and ground state.", "In our tests on compounds of Rh, Ir, Pd, Pt or Au with oxygen or a halogen, the gap in r²SCAN was typically 30 to 50% narrower than HSE06's, which may itself be too wide."], "values": {"mean_charges_e": {"Na": 0.88, "Pt": 1.54, "Rh": 1.36, "O": -0.95}, "mean_basin_volumes_Å3": {"Na": 9.0, "Pt": 13.6, "Rh": 12.8, "O": 12.7}}, "structure": {"cell": {"a": 6.235, "b": 6.266, "c": 8.839}, "sites": [["Na", "4e", 0, 0.25, 0.6274], ["Pt", "4a", 0, 0, 0], ["Rh", "4c", 0.25, 0.25, 0.25], ["O", "8h", 0, 0.0389, 0.2286], ["O", "8i", 0.2079, 0.25, 0.0188]], "relaxed_in": "r²SCAN", "starting_structure": "a calculated one from the Alexandria database"}, "ground_state": {"method": "r²SCAN", "program": "our DFT code", "energy_above_hull_meV_per_atom": 2, "magnetic_order": "none"}, "run_times": {"this_property": ["Our DFT code, r²SCAN single point with Bader charges (14 atoms, 6×6×6 k-mesh): 21 s on 4 vCPUs (Intel Xeon)."]}}